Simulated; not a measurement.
{"material": "amorphous Ho₀.₇Ga₀.₃O₁.₅ on 4H-SiC", "family": "amorphous insulators on GaN and silicon carbide", "design": {"channel": "4H-SiC", "host": "Ho", "guest": "Ga", "share": 0.3, "nitrogen": 0}, "what": "one periodic stack of amorphous Ho₀.₇Ga₀.₃O₁.₅ and 4H-SiC(0001), with two interfaces", "formula": "Ga12Ho28C120H24O72Si120", "method": "Quenched from the melt with the learned potential PET-MAD, and partly relaxed in r²SCAN (our DFT code) with the channel's inner planes held. The barriers use this stack's line-up, HSE06 edges for the channel, and dielectric-dependent PBE0 edges for the vibrating glass. The channel is two mirrored halves, whose backs are capped with hydrogen and face each other across a gap.", "check_against_measurements": {"summary": "Barriers for holes were compared with 18 photoemission values from three groups, mostly of simple oxides on GaN. A change of insulator within one group's values was 0.63 eV off, against 1.03 eV for predicting no change, but among the metal oxides alone it was hardly better than predicting no change. Barriers for electrons failed the same check (1.6 eV off, no better than no change), and oxynitrides, the interface's own dipole and the other properties are unchecked.", "properties": {"barrier for holes": {"bar": "missed, with an error in a change of 0.63 eV, where 0.5 was allowed and predicting no change gives 1.03", "least_change_taken_as_resolved": "0.65 eV"}}, "failed": {"barrier for electrons": "an error in a change of 1.63 eV, against a bar of 0.50 and 1.60 for predicting no change"}}, "known_limit": "Against 12 measured cases on GaN and SiC, ten of this method's conduction edges were within about 0.8 eV, as often high as low. MgO's was about 3 eV too low, and that of an oxide of Al and Ti 1.5 eV too high. So a change in the barrier for electrons between insulators was no better than predicting none. Where our DFT code holds a lanthanide's 4f shell in the core, it uses pslibrary's PAW files with an added f projector. That projector was set by agreement with VASP, so a repeat in VASP isn't wholly independent.", "caveats": ["The learned potential treated Ho as Y. DFT has Ho with its 4f shell in the core, so the edges leave out any 4f levels.", "By our own rule, a cell is partly crystallised if its cations' strongest Bragg peak is over half a perfect crystal's. Glassy ones have 0.15 to 0.4 of it, and some lie between.", "The hybrid's gaps of these glasses can miss those of real films by about 2 eV either way. Silica's is 9.9 eV against a measured 8.9 (Afanas'ev and Stesmans, 2000), and MgO's barriers on GaN are 2.3 eV for holes and 0.1 for electrons, against a measured 1.2 and 2.8 (Supardan and colleagues, 2019)."], "quench_ps": 13.8, "partly_crystallised": false, "strongest_bragg_peak_of_the_cations": 0.391, "barriers_ev": {"electrons": 0.642, "holes": 1.591}, "r2scan_gap_at_one_k_point_ev": 0.028, "largest_force_left_ev_angstrom": 0.057, "structure_from_learned_potential": {"lattice_angstrom": [[9.228, 5.328, 0.0], [-9.228, 5.328, 0.0], [0.0, 0.0, 45.68]], "sites_fractional": [["Si", 0.0003, 0.5011, 0.6009], ["Si", 0.1718, 0.8411, 0.6003], ["Si", 0.0025, 0.0083, 0.6002], ["Si", 0.1698, 0.3387, 0.5997], ["Si", 0.3318, 0.6696, 0.6005], ["Si", 0.3361, 0.1747, 0.5995], ["Si", 0.5012, 0.501, 0.5982], ["Si", 0.6657, 0.8324, 0.6011], ["Si", 0.5025, 0.0062, 0.602], ["Si", 0.6664, 0.3369, 0.6019], ["Si", 0.8406, 0.6769, 0.6001], ["Si", 0.8295, 0.1659, 0.6001], ["C", 0.1655, 0.6695, 0.5867], ["C", 0.3376, 0.006, 0.5868], ["C", 0.168, 0.1721, 0.586], ["C", 0.3349, 0.5042, 0.586], ["C", 0.5005, 0.8378, 0.5875], ["C", 0.5034, 0.3368, 0.5854], ["C", 0.6696, 0.6689, 0.5864], ["C", 0.832, 0.0003, 0.5867], ["C", 0.6658, 0.1707, 0.5869], ["C", 0.8343, 0.5043, 0.5878], ["C", 0.0048, 0.8413, 0.5863], ["C", 0.0001, 0.3343, 0.5869], ["Si", 0.1663, 0.6671, 0.5452], ["Si", 0.3345, 0.0009, 0.5452], ["Si", 0.1666, 0.1675, 0.5448], ["Si", 0.3333, 0.5006, 0.5447], ["Si", 0.5001, 0.8346, 0.5455], ["Si", 0.501, 0.3336, 0.5446], ["Si", 0.6674, 0.6672, 0.5449], ["Si", 0.8328, 0.9998, 0.5452], ["Si", 0.6658, 0.1671, 0.5453], ["Si", 0.8331, 0.5005, 0.5455], ["Si", 0.0008, 0.8347, 0.5449], ["Si", 1.0, 0.3334, 0.5451], ["C", 0.1667, 0.5, 0.5311], ["C", 0.3333, 0.8333, 0.5311], ["C", 0.1667, 1.0, 0.5311], ["C", 0.3333, 0.3333, 0.5311], ["C", 0.5, 0.6667, 0.5311], ["C", 0.5, 0.1667, 0.5311], ["C", 0.6667, 0.5, 0.5311], ["C", 0.8333, 0.8333, 0.5311], ["C", 0.6667, 1.0, 0.5311], ["C", 0.8333, 0.3333, 0.5311], ["C", 0.0, 0.6667, 0.5311], ["C", 0.0, 0.1667, 0.5311], ["Si", 0.1667, 0.5, 0.4897], ["Si", 0.3333, 0.8333, 0.4897], ["Si", 0.1667, 1.0, 0.4897], ["Si", 0.3333, 0.3333, 0.4897], ["Si", 0.5, 0.6667, 0.4897], ["Si", 0.5, 0.1667, 0.4897], ["Si", 0.6667, 0.5, 0.4897], ["Si", 0.8333, 0.8333, 0.4897], ["Si", 0.6667, 1.0, 0.4897], ["Si", 0.8333, 0.3333, 0.4897], ["Si", 0.0, 0.6667, 0.4897], ["Si", 0.0, 0.1667, 0.4897], ["C", 0.1667, 0.6667, 0.4759], ["C", 0.3333, 0.0, 0.4759], ["C", 0.1667, 0.1667, 0.4759], ["C", 0.3333, 0.5, 0.4759], ["C", 0.5, 0.8333, 0.4759], ["C", 0.5, 0.3333, 0.4759], ["C", 0.6667, 0.6667, 0.4759], ["C", 0.8333, 0.0, 0.4759], ["C", 0.6667, 0.1667, 0.4759], ["C", 0.8333, 0.5, 0.4759], ["C", 0.0, 0.8333, 0.4759], ["C", 0.0, 0.3333, 0.4759], ["Si", 0.1667, 0.6667, 0.4345], ["Si", 0.3333, 0.0, 0.4345], ["Si", 0.1667, 0.1667, 0.4345], ["Si", 0.3333, 0.5, 0.4345], ["Si", 0.5, 0.8333, 0.4345], ["Si", 0.5, 0.3333, 0.4345], ["Si", 0.6667, 0.6667, 0.4345], ["Si", 0.8333, 0.0, 0.4345], ["Si", 0.6667, 0.1667, 0.4345], ["Si", 0.8333, 0.5, 0.4345], ["Si", 0.0, 0.8333, 0.4345], ["Si", 0.0, 0.3333, 0.4345], ["C", 1.0, 0.5, 0.4209], ["C", 0.1667, 0.8333, 0.4209], ["C", 0.0, 0.0, 0.4209], ["C", 0.1667, 0.3333, 0.4209], ["C", 0.3333, 0.6667, 0.4209], ["C", 0.3333, 0.1667, 0.4209], ["C", 0.5, 0.5, 0.4209], ["C", 0.6667, 0.8333, 0.4209], ["C", 0.5, 1.0, 0.4209], ["C", 0.6667, 0.3333, 0.4209], ["C", 0.8333, 0.6667, 0.4209], ["C", 0.8333, 0.1667, 0.4209], ["Si", 1.0, 0.5, 0.3794], ["Si", 0.1667, 0.8333, 0.3794], ["Si", 0.0, 0.0, 0.3794], ["Si", 0.1667, 0.3333, 0.3794], ["Si", 0.3333, 0.6667, 0.3794], ["Si", 0.3333, 0.1667, 0.3794], ["Si", 0.5, 0.5, 0.3794], ["Si", 0.6667, 0.8333, 0.3794], ["Si", 0.5, 1.0, 0.3794], ["Si", 0.6667, 0.3333, 0.3794], ["Si", 0.8333, 0.6667, 0.3794], ["Si", 0.8333, 0.1667, 0.3794], ["C", 0.1667, 0.6667, 0.3656], ["C", 0.3333, 0.0, 0.3656], ["C", 0.1667, 0.1667, 0.3656], ["C", 0.3333, 0.5, 0.3656], ["C", 0.5, 0.8333, 0.3656], ["C", 0.5, 0.3333, 0.3656], ["C", 0.6667, 0.6667, 0.3656], ["C", 0.8333, 0.0, 0.3656], ["C", 0.6667, 0.1667, 0.3656], ["C", 0.8333, 0.5, 0.3656], ["C", 0.0, 0.8333, 0.3656], ["C", 0.0, 0.3333, 0.3656], ["H", 0.1667, 0.6667, 0.3422], ["H", 0.3333, 0.0, 0.3422], ["H", 0.1667, 0.1667, 0.3422], ["H", 0.3333, 0.5, 0.3422], ["H", 0.5, 0.8333, 0.3422], ["H", 0.5, 0.3333, 0.3422], ["H", 0.6667, 0.6667, 0.3422], ["H", 0.8333, 0.0, 0.3422], ["H", 0.6667, 0.1667, 0.3422], ["H", 0.8333, 0.5, 0.3422], ["H", 0.0, 0.8333, 0.3422], ["H", 0.0, 0.3333, 0.3422], ["Si", 0.999, 0.4994, 0.9993], ["Si", 0.1677, 0.8395, 0.0015], ["Si", 0.9959, 0.9984, 0.9994], ["Si", 0.1651, 0.3325, 0.9976], ["Si", 0.3324, 0.6673, 0.0004], ["Si", 0.3311, 0.1641, 0.9995], ["Si", 0.4976, 0.4987, 0.9994], ["Si", 0.6622, 0.8314, 0.0011], ["Si", 0.4991, 0.0012, 0.9985], ["Si", 0.6617, 0.3318, 0.9987], ["Si", 0.8316, 0.67, 0.0001], ["Si", 0.8318, 0.1648, 0.9996], ["C", 0.1653, 0.6677, 0.0141], ["C", 0.3347, 0.0014, 0.0147], ["C", 0.1631, 0.1654, 0.0131], ["C", 0.3308, 0.4993, 0.0133], ["C", 0.4974, 0.8337, 0.014], ["C", 0.4975, 0.3331, 0.0139], ["C", 0.6627, 0.6644, 0.0149], ["C", 0.8309, 0.9985, 0.0143], ["C", 0.6661, 0.1674, 0.0136], ["C", 0.8315, 0.5005, 0.0126], ["C", 0.9991, 0.8353, 0.0146], ["C", 0.9993, 0.3333, 0.0133], ["Si", 0.1665, 0.6667, 0.055], ["Si", 0.3341, 0.0006, 0.0551], ["Si", 0.1658, 0.1664, 0.0544], ["Si", 0.3327, 0.4995, 0.0545], ["Si", 0.4995, 0.8336, 0.0549], ["Si", 0.4997, 0.3333, 0.0547], ["Si", 0.6661, 0.6658, 0.0553], ["Si", 0.8332, 1.0, 0.055], ["Si", 0.6664, 0.1668, 0.0545], ["Si", 0.8328, 0.5001, 0.0544], ["Si", 0.9996, 0.8338, 0.0552], ["Si", 0.0001, 0.3334, 0.0544], ["C", 0.1667, 0.5, 0.0688], ["C", 0.3333, 0.8333, 0.0688], ["C", 0.1667, 1.0, 0.0688], ["C", 0.3333, 0.3333, 0.0688], ["C", 0.5, 0.6667, 0.0688], ["C", 0.5, 0.1667, 0.0688], ["C", 0.6667, 0.5, 0.0688], ["C", 0.8333, 0.8333, 0.0688], ["C", 0.6667, 1.0, 0.0688], ["C", 0.8333, 0.3333, 0.0688], ["C", 0.0, 0.6667, 0.0688], ["C", 0.0, 0.1667, 0.0688], ["Si", 0.1667, 0.5, 0.1102], ["Si", 0.3333, 0.8333, 0.1102], ["Si", 0.1667, 1.0, 0.1102], ["Si", 0.3333, 0.3333, 0.1102], ["Si", 0.5, 0.6667, 0.1102], ["Si", 0.5, 0.1667, 0.1102], ["Si", 0.6667, 0.5, 0.1102], ["Si", 0.8333, 0.8333, 0.1102], ["Si", 0.6667, 1.0, 0.1102], ["Si", 0.8333, 0.3333, 0.1102], ["Si", 0.0, 0.6667, 0.1102], ["Si", 0.0, 0.1667, 0.1102], ["C", 0.1667, 0.6667, 0.124], ["C", 0.3333, 0.0, 0.124], ["C", 0.1667, 0.1667, 0.124], ["C", 0.3333, 0.5, 0.124], ["C", 0.5, 0.8333, 0.124], ["C", 0.5, 0.3333, 0.124], ["C", 0.6667, 0.6667, 0.124], ["C", 0.8333, 0.0, 0.124], ["C", 0.6667, 0.1667, 0.124], ["C", 0.8333, 0.5, 0.124], ["C", 0.0, 0.8333, 0.124], ["C", 0.0, 0.3333, 0.124], ["Si", 0.1667, 0.6667, 0.1654], ["Si", 0.3333, 0.0, 0.1654], ["Si", 0.1667, 0.1667, 0.1654], ["Si", 0.3333, 0.5, 0.1654], ["Si", 0.5, 0.8333, 0.1654], ["Si", 0.5, 0.3333, 0.1654], ["Si", 0.6667, 0.6667, 0.1654], ["Si", 0.8333, 0.0, 0.1654], ["Si", 0.6667, 0.1667, 0.1654], ["Si", 0.8333, 0.5, 0.1654], ["Si", 0.0, 0.8333, 0.1654], ["Si", 0.0, 0.3333, 0.1654], ["C", 1.0, 0.5, 0.179], ["C", 0.1667, 0.8333, 0.179], ["C", 0.0, 0.0, 0.179], ["C", 0.1667, 0.3333, 0.179], ["C", 0.3333, 0.6667, 0.179], ["C", 0.3333, 0.1667, 0.179], ["C", 0.5, 0.5, 0.179], ["C", 0.6667, 0.8333, 0.179], ["C", 0.5, 1.0, 0.179], ["C", 0.6667, 0.3333, 0.179], ["C", 0.8333, 0.6667, 0.179], ["C", 0.8333, 0.1667, 0.179], ["Si", 1.0, 0.5, 0.2205], ["Si", 0.1667, 0.8333, 0.2205], ["Si", 0.0, 0.0, 0.2205], ["Si", 0.1667, 0.3333, 0.2205], ["Si", 0.3333, 0.6667, 0.2205], ["Si", 0.3333, 0.1667, 0.2205], ["Si", 0.5, 0.5, 0.2205], ["Si", 0.6667, 0.8333, 0.2205], ["Si", 0.5, 1.0, 0.2205], ["Si", 0.6667, 0.3333, 0.2205], ["Si", 0.8333, 0.6667, 0.2205], ["Si", 0.8333, 0.1667, 0.2205], ["C", 0.1667, 0.6667, 0.2343], ["C", 0.3333, 0.0, 0.2343], ["C", 0.1667, 0.1667, 0.2343], ["C", 0.3333, 0.5, 0.2343], ["C", 0.5, 0.8333, 0.2343], ["C", 0.5, 0.3333, 0.2343], ["C", 0.6667, 0.6667, 0.2343], ["C", 0.8333, 0.0, 0.2343], ["C", 0.6667, 0.1667, 0.2343], ["C", 0.8333, 0.5, 0.2343], ["C", 0.0, 0.8333, 0.2343], ["C", 0.0, 0.3333, 0.2343], ["H", 0.1667, 0.6667, 0.2577], ["H", 0.3333, 0.0, 0.2577], ["H", 0.1667, 0.1667, 0.2577], ["H", 0.3333, 0.5, 0.2577], ["H", 0.5, 0.8333, 0.2577], ["H", 0.5, 0.3333, 0.2577], ["H", 0.6667, 0.6667, 0.2577], ["H", 0.8333, 0.0, 0.2577], ["H", 0.6667, 0.1667, 0.2577], ["H", 0.8333, 0.5, 0.2577], ["H", 0.0, 0.8333, 0.2577], ["H", 0.0, 0.3333, 0.2577], ["O", 0.327, 0.6711, 0.9641], ["O", 0.0461, 0.8894, 0.8081], ["Ho", 0.4325, 0.3135, 0.9308], ["Ga", 0.2125, 0.6287, 0.7197], ["O", 0.8639, 0.7734, 0.7494], ["O", 0.1284, 0.7107, 0.9141], ["Ho", 0.0292, 0.7202, 0.7752], ["Ho", 0.8521, 0.9574, 0.7278], ["Ho", 0.1147, 0.1204, 0.8636], ["Ga", 0.3415, 0.415, 0.6596], ["Ga", 0.5952, 0.8727, 0.819], ["O", 0.9107, 0.0525, 0.889], ["Ho", 0.8852, 0.3259, 0.7304], ["O", 0.4497, 0.5892, 0.6835], ["O", 0.8777, 0.2678, 0.9096], ["O", 0.662, 0.8161, 0.966], ["O", 0.6543, 0.3285, 0.9635], ["O", 0.4991, 0.4353, 0.8346], ["O", 0.1679, 0.8431, 0.966], ["O", 0.5647, 0.2534, 0.9038], ["O", 0.7435, 0.8456, 0.8071], ["Ho", 0.6604, 0.6076, 0.8062], ["O", 0.2628, 0.4986, 0.7356], ["O", 0.8857, 0.5199, 0.7483], ["Ga", 0.629, 0.1864, 0.6634], ["Ga", 0.2016, 0.3038, 0.7219], ["Ga", 0.0412, 0.2598, 0.7943], ["O", 0.1623, 0.3251, 0.9624], ["O", 0.2354, 0.7295, 0.7547], ["O", 0.4894, 0.6255, 0.7805], ["O", 0.7765, 0.822, 0.6879], ["O", 0.3393, 0.192, 0.6345], ["O", 0.4956, 0.5008, 0.9639], ["Ho", 0.9818, 0.3061, 0.6643], ["Ho", 0.006, 0.1632, 0.9313], ["Ga", 0.927, 0.8742, 0.6615], ["O", 0.0049, 0.2046, 0.713], ["O", 0.325, 0.6669, 0.636], ["O", 0.2981, 0.7829, 0.6941], ["Ho", 0.2805, 0.0471, 0.6691], ["Ho", 0.3472, 0.4825, 0.8611], ["Ga", 0.9351, 0.971, 0.8013], ["O", 0.4427, 0.706, 0.8398], ["O", 0.4976, 0.4904, 0.6342], ["O", 0.4751, 0.4843, 0.8984], ["O", 0.3108, 0.6219, 0.8936], ["O", 0.6572, 0.8137, 0.6365], ["O", 0.8567, 0.6993, 0.6367], ["Ho", 0.7543, 0.836, 0.8787], ["Ho", 0.3631, 0.2865, 0.797], ["O", 0.3063, 0.2747, 0.7494], ["O", 0.6974, 0.2675, 0.8367], ["Ho", 0.7509, 0.3502, 0.7923], ["O", 0.0695, 0.8935, 0.6872], ["O", 0.5732, 0.857, 0.9029], ["O", 0.8366, 0.1594, 0.9644], ["O", 0.0083, 0.023, 0.6362], ["Ho", 0.6695, 0.1721, 0.9347], ["Ho", 0.6657, 0.5944, 0.6683], ["O", 0.5832, 0.4, 0.7782], ["Ho", 0.5064, 0.6278, 0.7338], ["O", 0.741, 0.7285, 0.9191], ["O", 0.6121, 0.8709, 0.7322], ["O", 0.9599, 0.3582, 0.78], ["Ho", 0.8414, 0.1962, 0.861], ["Ho", 0.3163, 0.9651, 0.8195], ["Ga", 0.814, 0.6124, 0.7259], ["O", 0.1768, 0.3491, 0.6365], ["O", 0.1146, 0.3386, 0.8725], ["O", 0.2134, 0.153, 0.9086], ["Ho", 0.2205, 0.9417, 0.9053], ["Ho", 0.4951, 0.6631, 0.9297], ["O", 0.8162, 0.1628, 0.6355], ["O", 0.9767, 0.0928, 0.7697], ["O", 0.5058, 0.0037, 0.9636], ["O", 0.6666, 0.9764, 0.8521], ["Ho", 0.4784, 0.968, 0.7505], ["O", 0.8535, 0.5944, 0.6884], ["O", 0.4713, 0.8931, 0.7952], ["O", 0.4847, 0.1394, 0.6944], ["O", 0.288, 0.1422, 0.8348], ["O", 0.3806, 0.0814, 0.7757], ["O", 0.9664, 0.1302, 0.8267], ["O", 0.5064, 0.013, 0.6398], ["O", 0.0556, 0.4948, 0.6982], ["Ho", 0.2931, 0.6254, 0.7935], ["O", 0.3289, 0.1565, 0.965], ["O", 0.6133, 0.5088, 0.7187], ["O", 0.2237, 0.3925, 0.8083], ["O", 0.7766, 0.2315, 0.6891], ["Ga", 0.8169, 0.7745, 0.9545], ["O", 0.9063, 0.4963, 0.8696], ["Ho", 0.4859, 0.8038, 0.6655], ["Ho", 0.5045, 0.2792, 0.7344], ["Ga", 0.4295, 0.807, 0.8751], ["O", 0.9736, 0.9783, 0.9634], ["O", 0.7564, 0.6575, 0.8535], ["Ho", 0.6532, 0.4101, 0.8665], ["O", 0.9997, 0.4937, 0.6369], ["O", 0.3433, 0.9151, 0.8684], ["O", 0.2893, 0.2774, 0.6887], ["O", 0.0501, 0.892, 0.875], ["O", 0.6631, 0.1996, 0.7512], ["O", 0.1657, 0.7225, 0.8146], ["O", 0.6612, 0.3363, 0.6382], ["Ga", 0.1681, 0.6853, 0.9508], ["Ho", 0.0591, 0.4882, 0.8977], ["O", 0.1798, 0.8537, 0.636], ["Ho", 0.9799, 0.7006, 0.8463], ["Ho", 0.0634, 0.6743, 0.6682], ["O", 0.8557, 0.581, 0.8056], ["O", 0.0134, 0.5129, 0.9638]]}, "structure_after_r2scan": {"lattice_angstrom": [[9.228, 5.328, 0.0], [-9.228, 5.328, 0.0], [0.0, 0.0, 45.68]], "sites_fractional": [["Si", 0.0019, 0.5014, 0.6016], ["Si", 0.1718, 0.84, 0.6014], ["Si", 0.0026, 0.0055, 0.6005], ["Si", 0.1691, 0.3381, 0.5993], ["Si", 0.3359, 0.6696, 0.6012], ["Si", 0.3369, 0.1723, 0.599], ["Si", 0.5005, 0.4997, 0.5983], ["Si", 0.668, 0.8348, 0.6005], ["Si", 0.5048, 0.0044, 0.6023], ["Si", 0.6665, 0.3359, 0.6018], ["Si", 0.8374, 0.6732, 0.6002], ["Si", 0.8333, 0.1669, 0.5997], ["C", 0.1674, 0.6691, 0.5874], ["C", 0.3373, 0.003, 0.5868], ["C", 0.1674, 0.1701, 0.586], ["C", 0.3348, 0.503, 0.5857], ["C", 0.501, 0.8366, 0.5869], ["C", 0.5033, 0.3356, 0.5851], ["C", 0.6681, 0.6676, 0.5861], ["C", 0.8341, 0.0002, 0.586], ["C", 0.6667, 0.1697, 0.5868], ["C", 0.8343, 0.5025, 0.5878], ["C", 0.0034, 0.8378, 0.5866], ["C", 0.0007, 0.3353, 0.5862], ["Si", 0.167, 0.6674, 0.5457], ["Si", 0.3347, 0.0004, 0.5454], ["Si", 0.1666, 0.1673, 0.5449], ["Si", 0.3337, 0.5009, 0.5448], ["Si", 0.5003, 0.8346, 0.5455], ["Si", 0.5014, 0.3338, 0.5446], ["Si", 0.6674, 0.6672, 0.545], ["Si", 0.8337, 0.0001, 0.5451], ["Si", 0.6662, 0.1673, 0.5455], ["Si", 0.8335, 0.5004, 0.5457], ["Si", 0.001, 0.8344, 0.5453], ["Si", 0.0004, 0.3341, 0.5451], ["C", 0.1667, 0.5, 0.5311], ["C", 0.3333, 0.8333, 0.5311], ["C", 0.1667, 1.0, 0.5311], ["C", 0.3333, 0.3333, 0.5311], ["C", 0.5, 0.6667, 0.5311], ["C", 0.5, 0.1667, 0.5311], ["C", 0.6667, 0.5, 0.5311], ["C", 0.8333, 0.8333, 0.5311], ["C", 0.6667, 1.0, 0.5311], ["C", 0.8333, 0.3333, 0.5311], ["C", 0.0, 0.6667, 0.5311], ["C", 0.0, 0.1667, 0.5311], ["Si", 0.1667, 0.5, 0.4897], ["Si", 0.3333, 0.8333, 0.4897], ["Si", 0.1667, 1.0, 0.4897], ["Si", 0.3333, 0.3333, 0.4897], ["Si", 0.5, 0.6667, 0.4897], ["Si", 0.5, 0.1667, 0.4897], ["Si", 0.6667, 0.5, 0.4897], ["Si", 0.8333, 0.8333, 0.4897], ["Si", 0.6667, 1.0, 0.4897], ["Si", 0.8333, 0.3333, 0.4897], ["Si", 0.0, 0.6667, 0.4897], ["Si", 0.0, 0.1667, 0.4897], ["C", 0.1667, 0.6667, 0.4759], ["C", 0.3333, 0.0, 0.4759], ["C", 0.1667, 0.1667, 0.4759], ["C", 0.3333, 0.5, 0.4759], ["C", 0.5, 0.8333, 0.4759], ["C", 0.5, 0.3333, 0.4759], ["C", 0.6667, 0.6667, 0.4759], ["C", 0.8333, 0.0, 0.4759], ["C", 0.6667, 0.1667, 0.4759], ["C", 0.8333, 0.5, 0.4759], ["C", 0.0, 0.8333, 0.4759], ["C", 0.0, 0.3333, 0.4759], ["Si", 0.1667, 0.6667, 0.4345], ["Si", 0.3333, 0.0, 0.4345], ["Si", 0.1667, 0.1667, 0.4345], ["Si", 0.3333, 0.5, 0.4345], ["Si", 0.5, 0.8333, 0.4345], ["Si", 0.5, 0.3333, 0.4345], ["Si", 0.6667, 0.6667, 0.4345], ["Si", 0.8333, 0.0, 0.4345], ["Si", 0.6667, 0.1667, 0.4345], ["Si", 0.8333, 0.5, 0.4345], ["Si", 0.0, 0.8333, 0.4345], ["Si", 0.0, 0.3333, 0.4345], ["C", 1.0, 0.5, 0.4209], ["C", 0.1667, 0.8333, 0.4209], ["C", 0.0, 0.0, 0.4209], ["C", 0.1667, 0.3333, 0.4209], ["C", 0.3333, 0.6667, 0.4209], ["C", 0.3333, 0.1667, 0.4209], ["C", 0.5, 0.5, 0.4209], ["C", 0.6667, 0.8333, 0.4209], ["C", 0.5, 1.0, 0.4209], ["C", 0.6667, 0.3333, 0.4209], ["C", 0.8333, 0.6667, 0.4209], ["C", 0.8333, 0.1667, 0.4209], ["Si", 1.0, 0.5, 0.3794], ["Si", 0.1667, 0.8333, 0.3794], ["Si", 0.0, 0.0, 0.3794], ["Si", 0.1667, 0.3333, 0.3794], ["Si", 0.3333, 0.6667, 0.3794], ["Si", 0.3333, 0.1667, 0.3794], ["Si", 0.5, 0.5, 0.3794], ["Si", 0.6667, 0.8333, 0.3794], ["Si", 0.5, 1.0, 0.3794], ["Si", 0.6667, 0.3333, 0.3794], ["Si", 0.8333, 0.6667, 0.3794], ["Si", 0.8333, 0.1667, 0.3794], ["C", 0.1667, 0.6667, 0.3656], ["C", 0.3333, 0.0, 0.3656], ["C", 0.1667, 0.1667, 0.3656], ["C", 0.3333, 0.5, 0.3656], ["C", 0.5, 0.8333, 0.3656], ["C", 0.5, 0.3333, 0.3656], ["C", 0.6667, 0.6667, 0.3656], ["C", 0.8333, 0.0, 0.3656], ["C", 0.6667, 0.1667, 0.3656], ["C", 0.8333, 0.5, 0.3656], ["C", 0.0, 0.8333, 0.3656], ["C", 0.0, 0.3333, 0.3656], ["H", 0.1667, 0.6667, 0.3422], ["H", 0.3333, 0.0, 0.3422], ["H", 0.1667, 0.1667, 0.3422], ["H", 0.3333, 0.5, 0.3422], ["H", 0.5, 0.8333, 0.3422], ["H", 0.5, 0.3333, 0.3422], ["H", 0.6667, 0.6667, 0.3422], ["H", 0.8333, 0.0, 0.3422], ["H", 0.6667, 0.1667, 0.3422], ["H", 0.8333, 0.5, 0.3422], ["H", 0.0, 0.8333, 0.3422], ["H", 0.0, 0.3333, 0.3422], ["Si", 0.999, 0.4967, 0.9987], ["Si", 0.1676, 0.8367, 0.0003], ["Si", 0.9957, 0.9948, 0.9992], ["Si", 0.1654, 0.3301, 0.9966], ["Si", 0.3329, 0.6651, 0.9994], ["Si", 0.3312, 0.1627, 0.9991], ["Si", 0.4985, 0.4961, 0.999], ["Si", 0.6624, 0.8288, 0.0003], ["Si", 0.5, 0.9995, 0.9976], ["Si", 0.6628, 0.3306, 0.9982], ["Si", 0.8324, 0.6676, 0.0002], ["Si", 0.8332, 0.1622, 0.9994], ["C", 0.1649, 0.6647, 0.0134], ["C", 0.3339, 0.998, 0.014], ["C", 0.1618, 0.1626, 0.0128], ["C", 0.3301, 0.4962, 0.0126], ["C", 0.4969, 0.8312, 0.0133], ["C", 0.497, 0.3297, 0.0136], ["C", 0.6611, 0.6617, 0.0147], ["C", 0.8299, 0.9952, 0.014], ["C", 0.666, 0.165, 0.013], ["C", 0.8308, 0.4973, 0.0125], ["C", 0.0001, 0.8329, 0.0144], ["C", 0.9987, 0.3304, 0.0129], ["Si", 0.1669, 0.6667, 0.0547], ["Si", 0.3343, 0.0004, 0.0548], ["Si", 0.166, 0.1664, 0.0543], ["Si", 0.333, 0.4994, 0.0542], ["Si", 0.4999, 0.8336, 0.0546], ["Si", 0.5, 0.3332, 0.0546], ["Si", 0.6663, 0.6658, 0.0552], ["Si", 0.8332, 0.9995, 0.0549], ["Si", 0.6668, 0.1667, 0.0543], ["Si", 0.8333, 0.4997, 0.0543], ["Si", 0.0005, 0.8338, 0.0552], ["Si", 0.0007, 0.3333, 0.0543], ["C", 0.1667, 0.5, 0.0688], ["C", 0.3333, 0.8333, 0.0688], ["C", 0.1667, 1.0, 0.0688], ["C", 0.3333, 0.3333, 0.0688], ["C", 0.5, 0.6667, 0.0688], ["C", 0.5, 0.1667, 0.0688], ["C", 0.6667, 0.5, 0.0688], ["C", 0.8333, 0.8333, 0.0688], ["C", 0.6667, 1.0, 0.0688], ["C", 0.8333, 0.3333, 0.0688], ["C", 0.0, 0.6667, 0.0688], ["C", 0.0, 0.1667, 0.0688], ["Si", 0.1667, 0.5, 0.1102], ["Si", 0.3333, 0.8333, 0.1102], ["Si", 0.1667, 1.0, 0.1102], ["Si", 0.3333, 0.3333, 0.1102], ["Si", 0.5, 0.6667, 0.1102], ["Si", 0.5, 0.1667, 0.1102], ["Si", 0.6667, 0.5, 0.1102], ["Si", 0.8333, 0.8333, 0.1102], ["Si", 0.6667, 1.0, 0.1102], ["Si", 0.8333, 0.3333, 0.1102], ["Si", 0.0, 0.6667, 0.1102], ["Si", 0.0, 0.1667, 0.1102], ["C", 0.1667, 0.6667, 0.124], ["C", 0.3333, 0.0, 0.124], ["C", 0.1667, 0.1667, 0.124], ["C", 0.3333, 0.5, 0.124], ["C", 0.5, 0.8333, 0.124], ["C", 0.5, 0.3333, 0.124], ["C", 0.6667, 0.6667, 0.124], ["C", 0.8333, 0.0, 0.124], ["C", 0.6667, 0.1667, 0.124], ["C", 0.8333, 0.5, 0.124], ["C", 0.0, 0.8333, 0.124], ["C", 0.0, 0.3333, 0.124], ["Si", 0.1667, 0.6667, 0.1654], ["Si", 0.3333, 0.0, 0.1654], ["Si", 0.1667, 0.1667, 0.1654], ["Si", 0.3333, 0.5, 0.1654], ["Si", 0.5, 0.8333, 0.1654], ["Si", 0.5, 0.3333, 0.1654], ["Si", 0.6667, 0.6667, 0.1654], ["Si", 0.8333, 0.0, 0.1654], ["Si", 0.6667, 0.1667, 0.1654], ["Si", 0.8333, 0.5, 0.1654], ["Si", 0.0, 0.8333, 0.1654], ["Si", 0.0, 0.3333, 0.1654], ["C", 1.0, 0.5, 0.179], ["C", 0.1667, 0.8333, 0.179], ["C", 0.0, 0.0, 0.179], ["C", 0.1667, 0.3333, 0.179], ["C", 0.3333, 0.6667, 0.179], ["C", 0.3333, 0.1667, 0.179], ["C", 0.5, 0.5, 0.179], ["C", 0.6667, 0.8333, 0.179], ["C", 0.5, 1.0, 0.179], ["C", 0.6667, 0.3333, 0.179], ["C", 0.8333, 0.6667, 0.179], ["C", 0.8333, 0.1667, 0.179], ["Si", 1.0, 0.5, 0.2205], ["Si", 0.1667, 0.8333, 0.2205], ["Si", 0.0, 0.0, 0.2205], ["Si", 0.1667, 0.3333, 0.2205], ["Si", 0.3333, 0.6667, 0.2205], ["Si", 0.3333, 0.1667, 0.2205], ["Si", 0.5, 0.5, 0.2205], ["Si", 0.6667, 0.8333, 0.2205], ["Si", 0.5, 1.0, 0.2205], ["Si", 0.6667, 0.3333, 0.2205], ["Si", 0.8333, 0.6667, 0.2205], ["Si", 0.8333, 0.1667, 0.2205], ["C", 0.1667, 0.6667, 0.2343], ["C", 0.3333, 0.0, 0.2343], ["C", 0.1667, 0.1667, 0.2343], ["C", 0.3333, 0.5, 0.2343], ["C", 0.5, 0.8333, 0.2343], ["C", 0.5, 0.3333, 0.2343], ["C", 0.6667, 0.6667, 0.2343], ["C", 0.8333, 0.0, 0.2343], ["C", 0.6667, 0.1667, 0.2343], ["C", 0.8333, 0.5, 0.2343], ["C", 0.0, 0.8333, 0.2343], ["C", 0.0, 0.3333, 0.2343], ["H", 0.1667, 0.6667, 0.2577], ["H", 0.3333, 0.0, 0.2577], ["H", 0.1667, 0.1667, 0.2577], ["H", 0.3333, 0.5, 0.2577], ["H", 0.5, 0.8333, 0.2577], ["H", 0.5, 0.3333, 0.2577], ["H", 0.6667, 0.6667, 0.2577], ["H", 0.8333, 0.0, 0.2577], ["H", 0.6667, 0.1667, 0.2577], ["H", 0.8333, 0.5, 0.2577], ["H", 0.0, 0.8333, 0.2577], ["H", 0.0, 0.3333, 0.2577], ["O", 0.3266, 0.6653, 0.9629], ["O", 0.0408, 0.8559, 0.8068], ["Ho", 0.4401, 0.303, 0.9307], ["Ga", 0.2145, 0.6081, 0.7204], ["O", 0.8566, 0.7416, 0.7488], ["O", 0.1297, 0.6962, 0.9123], ["Ho", 0.0216, 0.685, 0.776], ["Ho", 0.8531, 0.9269, 0.7279], ["Ho", 0.1179, 0.1047, 0.8638], ["Ga", 0.3357, 0.4259, 0.6591], ["Ga", 0.5958, 0.847, 0.8193], ["O", 0.9164, 0.0342, 0.8894], ["Ho", 0.8725, 0.295, 0.7303], ["O", 0.4558, 0.5798, 0.6839], ["O", 0.8769, 0.248, 0.9089], ["O", 0.6616, 0.8095, 0.965], ["O", 0.6534, 0.3249, 0.9628], ["O", 0.4959, 0.4104, 0.8352], ["O", 0.1656, 0.8354, 0.9646], ["O", 0.5702, 0.2426, 0.9033], ["O", 0.7373, 0.8168, 0.8039], ["Ho", 0.6578, 0.5803, 0.8069], ["O", 0.2708, 0.4809, 0.7345], ["O", 0.8777, 0.4874, 0.7486], ["Ga", 0.6111, 0.1786, 0.6635], ["Ga", 0.1927, 0.2847, 0.7221], ["Ga", 0.0327, 0.2274, 0.7934], ["O", 0.1589, 0.3187, 0.9612], ["O", 0.2327, 0.7024, 0.756], ["O", 0.4842, 0.5907, 0.7806], ["O", 0.7517, 0.7893, 0.6873], ["O", 0.3425, 0.1858, 0.6337], ["O", 0.4977, 0.492, 0.9635], ["Ho", 0.9789, 0.3008, 0.6652], ["Ho", 0.001, 0.1481, 0.9321], ["Ga", 0.9025, 0.8564, 0.6607], ["O", 0.9931, 0.182, 0.7134], ["O", 0.3403, 0.6674, 0.6366], ["O", 0.3017, 0.7638, 0.6951], ["Ho", 0.2515, 0.0586, 0.67], ["Ho", 0.3487, 0.4624, 0.8629], ["Ga", 0.932, 0.9417, 0.8016], ["O", 0.4407, 0.6801, 0.8396], ["O", 0.4948, 0.4887, 0.6341], ["O", 0.4744, 0.4729, 0.8997], ["O", 0.3059, 0.6004, 0.8934], ["O", 0.6666, 0.8271, 0.6357], ["O", 0.8428, 0.6861, 0.6365], ["Ho", 0.7568, 0.8178, 0.8792], ["Ho", 0.3582, 0.2707, 0.7965], ["O", 0.2989, 0.2445, 0.7473], ["O", 0.7021, 0.2464, 0.8371], ["Ho", 0.745, 0.3204, 0.7925], ["O", 0.0472, 0.8847, 0.6875], ["O", 0.5731, 0.8318, 0.9007], ["O", 0.8382, 0.1541, 0.964], ["O", 0.0086, 0.0116, 0.6365], ["Ho", 0.6751, 0.1709, 0.9354], ["Ho", 0.6612, 0.5546, 0.6692], ["O", 0.5797, 0.3741, 0.7782], ["Ho", 0.5124, 0.6048, 0.7342], ["O", 0.7419, 0.7126, 0.9192], ["O", 0.6122, 0.8457, 0.7323], ["O", 0.9418, 0.3155, 0.7785], ["Ho", 0.8457, 0.1741, 0.8614], ["Ho", 0.3031, 0.9391, 0.8182], ["Ga", 0.8082, 0.5798, 0.7261], ["O", 0.1717, 0.3501, 0.6355], ["O", 0.1125, 0.3214, 0.8712], ["O", 0.23, 0.1415, 0.906], ["Ho", 0.2267, 0.9273, 0.9032], ["Ho", 0.4937, 0.649, 0.9302], ["O", 0.8288, 0.1637, 0.6345], ["O", 0.9751, 0.0599, 0.7691], ["O", 0.5063, 0.0011, 0.9625], ["O", 0.6798, 0.9554, 0.851], ["Ho", 0.4738, 0.9358, 0.7523], ["O", 0.8601, 0.582, 0.6885], ["O", 0.467, 0.8653, 0.7962], ["O", 0.4639, 0.1382, 0.6916], ["O", 0.2745, 0.1162, 0.8313], ["O", 0.3778, 0.055, 0.7745], ["O", 0.966, 0.1024, 0.8265], ["O", 0.5153, 0.0079, 0.6391], ["O", 0.0548, 0.4803, 0.6989], ["Ho", 0.2943, 0.6024, 0.7947], ["O", 0.323, 0.1512, 0.9645], ["O", 0.6082, 0.4752, 0.7175], ["O", 0.2152, 0.3674, 0.8054], ["O", 0.7656, 0.2252, 0.6875], ["Ga", 0.8152, 0.764, 0.9548], ["O", 0.9075, 0.4768, 0.8698], ["Ho", 0.5024, 0.7968, 0.668], ["Ho", 0.4976, 0.2457, 0.7364], ["Ga", 0.4244, 0.7824, 0.8747], ["O", 0.9713, 0.9707, 0.9631], ["O", 0.7579, 0.6395, 0.853], ["Ho", 0.6595, 0.3883, 0.8657], ["O", 0.0041, 0.496, 0.6375], ["O", 0.3459, 0.8963, 0.8666], ["O", 0.258, 0.2702, 0.6849], ["O", 0.0597, 0.8777, 0.8728], ["O", 0.6532, 0.1671, 0.7502], ["O", 0.1597, 0.694, 0.8146], ["O", 0.6588, 0.337, 0.6382], ["Ga", 0.165, 0.6768, 0.95], ["Ho", 0.058, 0.469, 0.8981], ["O", 0.1765, 0.8507, 0.6371], ["Ho", 0.9785, 0.6781, 0.8465], ["Ho", 0.0744, 0.6747, 0.6702], ["O", 0.8504, 0.5485, 0.8063], ["O", 0.01, 0.5057, 0.9629]]}, "definitions": "The barrier for holes is the channel's valence edge less the insulator's, and that for electrons is the insulator's conduction edge less the channel's. By our own rule, the glass's valence edge passes over one filled level for every 20 anions, which in oxides usually puts it 0.2 to 0.7 eV under the highest, and with nitrogen can put it further. Its conduction edge passes over up to as many empty levels that are spread over fewer than ten atoms.", "run_times": ["r²SCAN and HSE06 on the channel's crystal in our DFT code (8 atoms): 8 s on 16 vCPUs (Intel Xeon).", "melt, quench and vibrations of the glass with PET-MAD, 6 runs (100 atoms): 2,254 to 2,942 s each on 4 vCPUs (AMD EPYC).", "r²SCAN relaxation of the glass in our DFT code, 6 runs (100 atoms): 134 to 312 s each on 16 vCPUs (AMD EPYC, Intel Xeon).", "levels of the glass in our DFT code, once with HSE06 and twice with dielectric-dependent PBE0, 6 runs (100 atoms): 242 to 301 s each on 16 vCPUs (AMD EPYC).", "melt and quench of the insulator on the channel with PET-MAD, 10 runs (280 atoms): 813 to 2,110 s each on 16 vCPUs (AMD EPYC, Intel Xeon).", "r²SCAN relaxation of the stack in our DFT code, 10 runs (376 atoms): 216 to 503 s each on 16 vCPUs (AMD EPYC, Intel Xeon)."]}